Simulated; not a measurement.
{"formula": "FrCa(CO3)F", "space_group": "P-62m", "property": "refractive index and optical absorption", "method": {"name": "r²SCAN by independent particles, moved to HSE06's gap, without excitons, local fields, phonons or spin–orbit coupling", "program": "dft", "known_error": "In our tests on 54 crystals with direct gaps over 1.2 eV, it missed the refractive index measured below the gap by 3% on average, while Abbe numbers were about a quarter too high, and absorption near the edge was often only half the measured."}, "notes": ["Local fields, which are strong in a molecule or a molecular ion, would lower the index most along its bonds, and can halve the birefringence, though they hardly changed a carbonate's.", "The onsets share the error of HSE06's gap. In our tests on 19 crystals other than halides to which it gave over 6 eV, HSE06 missed the measured gap, mostly an edge of absorption, by 0.65 eV on average, and was usually too narrow.", "The remaining notes are on the crystal's structure and ground state.", "Nearly all the compounds of Fr from which the hull is built are copies of like elements' compounds, so a missing competing phase is likelier than usual.", "The gap in r²SCAN is typically 20 to 30% too narrow, by our tests."], "values": {"refractive_index_at_long_wavelengths": 1.62, "electronic_permittivity": 2.62, "refractive_index_at_589_nm": 1.63, "refractive_index_at_589_nm_by_polarisation": {"across c": 1.67, "along c": 1.56}, "birefringence_at_long_wavelengths": 0.098, "birefringence_at_589_nm": 0.103, "abbe_number": 67, "onset_of_direct_absorption_at_1_per_μm_eV": 7.55, "onset_above_band_gap_eV": 1.43, "onset_of_direct_absorption_at_10_per_μm_eV": 8.04, "direct_absorption_at_589_nm_per_μm": 0, "efficiency_of_an_ideal_solar_cell_0.5_μm_thick_by_direct_absorption_percent": 0.0}, "structure": {"cell": {"a": 9.347, "c": 4.615}, "sites": [["Fr", "3f", 0.2792, 0, 0], ["Ca", "3g", 0.6143, 0, 0.5], ["C", "1b", 0, 0, 0.5], ["C", "2d", "1/3", "2/3", 0.5], ["O", "3g", 0.8622, 0, 0.5], ["O", "6k", 0.2074, 0.5196, 0.5], ["F", "3f", 0.6156, 0, 0]], "relaxed_in": "r²SCAN", "starting_structure": "a guess, made by putting other elements into another crystal's structure, with its cell estimated from like compounds, by learned potentials and a fit to DFT's volumes"}, "ground_state": {"method": "r²SCAN", "program": "dft", "energy_above_hull_meV_per_atom": 0, "magnetic_order": "none"}, "notes_on_the_results": {"notes": ["Every transition is moved up by 1.14 eV, which makes the least direct gap 6.12 eV, as in HSE06. That is also its band gap.", "The transition across r²SCAN's least direct gap, at Γ, is forbidden or nearly so: its Kane energy 2|p|²/m is under 0.01 eV. The first transition at that point whose mean Kane energy is 1 eV or more lies 1.59 eV higher.", "Direct absorption that is under 1 per μm, but can still matter in a thick piece, begins at the least direct gap of 6.12 eV.", "Some polarisation reaches 1 per μm at 7.50 eV, and at 7.66 eV all of them do, a spread of 0.16 eV. By axis, it is first reached at 7.50 eV across c and 7.66 eV along c. In between, the strongest absorption falls back to 1.5 per μm, at 7.65 eV.", "Up to 13 eV, the mean ε₂, smoothed by 0.1 eV, has peaks of 3.9 at 8.9 eV and 2.5 at 9.6 eV."]}, "run_times": {"this_property": ["HSE06 single point with band energies (21 atoms, 16 k-points, bands at 2 k-points): 27 s on 32 vCPUs (Intel Xeon).", "r²SCAN single point with independent-particle optics, 2 runs (21 atoms, 54 k-points): 49 s (1 k-point for the optics, 59 empty bands) and 16 min (86 empty bands, k·p interpolation between the k-points) on 4 vCPUs (Intel Xeon).", "Together these used 83 vCPU-minutes."]}}